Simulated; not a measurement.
{"formula": "AsSF", "space_group": "P2_1/m", "property": "spin–orbit splittings at the band edges", "method": {"name": "r²SCAN with spin–orbit coupling", "program": "dft", "known_error": "In our tests on 11 semiconductors with no atom heavier than tellurium, r²SCAN's split-off energies were typically 5% under the measured ones (in Carrier and Wei, arXiv:cond-mat/0403409), while its gaps are usually too narrow, and its spin splittings have had only one test against measurement (Sakano et al., arXiv:1205.3005)."}, "notes": ["The bands, and so the gap, were made self-consistent with spin–orbit coupling, with no atom moved.", "The crystal has an inversion, which with time reversal keeps every level twofold, so no band's spins are split.", "Coordinates of k are in the reciprocal axes of the conventional cell.", "The remaining notes are on the crystal's structure and ground state.", "The gap in r²SCAN+rVV10 is typically 20 to 30% too narrow, by our tests."], "caution": "The crystal's structure or ground state is in some doubt; see the notes after the results.", "values": {"r²SCAN_gap_without_the_coupling_eV": 2.84, "r²SCAN_gap_with_the_coupling_eV": 2.83, "valence_top_at": "near k = (0.25, 0, −0.23)", "conduction_bottom_at": "near k = (0.46, 0, 0.17)", "valence_spin_splitting_meV": 0, "valence_spin_splitting_coefficient_α_eV_Å": 0, "conduction_spin_splitting_meV": 0, "conduction_spin_splitting_coefficient_α_eV_Å": 0}, "structure": {"cell": {"a": 4.668, "b": 3.266, "c": 8.117, "beta": 92.7}, "sites": [["As", "2e", 0.2366, 0.25, 0.1702], ["S", "2e", 0.764, 0.25, 0.6393], ["F", "2e", 0.6166, 0.25, 0.1407]], "relaxed_in": "r²SCAN+rVV10", "starting_structure": "a calculated one from the Alexandria database"}, "ground_state": {"method": "r²SCAN+rVV10", "program": "dft", "energy_above_hull_meV_per_atom": 54, "magnetic_order": "none"}, "notes_on_the_results": {"notes": ["Without the coupling, neither edge is a threefold level that lies clear of the other bands, so no split-off energy is given.", "The remaining notes are on the crystal's structure and ground state.", "The crystal's relaxation began in space group P-1 with 6 atoms in the primitive cell, and ended within 0.03 Å of the higher symmetry of space group P2_1/m.", "Started from a learned potential's guess instead, DFT relaxes the crystal into another form, with space group C2/m and 20.57 Å³ per atom, which is 5 meV per atom lower."]}, "run_times": {"this_property": ["r²SCAN single point, 2 runs (6 atoms): 9 s (80 k-points) and 17 s (324 k-points) on 4 vCPUs (AMD EPYC).", "r²SCAN single point with band energies, 3 runs (6 atoms, 80 k-points): from 10 s (bands at 75 k-points) to 12 s (bands at 60 k-points) on 4 vCPUs (AMD EPYC), summing to 33 s.", "r²SCAN+SOC single point with band energies (6 atoms, 80 k-points, with a search for the band edges over many further k-points): 9 s on 16 vCPUs (AMD EPYC).", "Together these used 6.3 vCPU-minutes."]}}